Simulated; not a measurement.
{"formula": "MnGa12", "space_group": "Im-3m", "property": "surface energy and work function", "of": {"face": "(1 1 0)", "terminations": ["Ga, with Ga at 0.08 Å beneath it as cut", "4 Ga, with MnGa2 at 1.38 Å beneath it as cut"]}, "method": {"name": "r²SCAN on a slab", "program": "dft", "known_error": "In our r²SCAN tests on four faces of Fe and Ni, work functions were 0.25 to 1.0 eV too low, and Fe's mean surface energy matched measurement; other magnets' are untested."}, "notes": ["The slab was started in the crystal's magnetic order, and no other was tried at the face.", "The surface stress is rough: in our test on one face of a metal, it went from 0.8 to 1.9 N/m with the mesh and the thickness.", "The moments are sizes, for each element's outermost atoms, however deep those lie. Each is within a sphere whose radius is about 0.4 of its atom's shortest bond, so a change in that bond at the face changes the value by that alone.", "The cut breaks 28.5 Ga–Ga (2.69 to 2.77 Å) and 2.4 Mn–Ga (2.77 Å) bonds per nm², for the two new faces together.", "The slab's two sides differ, so its energy and stress are their means, and any pair of numbers is in the order of the terminations.", "The slab is bare and stoichiometric. A learned potential (PET-OMat) chose its cut and starting positions, from which r²SCAN relaxed it, with its middle held. A reconstruction may have been missed, and no other thickness was tried.", "The remaining notes are on the crystal's structure and ground state.", "r²SCAN can give a metal moments that are too large, or that the real one lacks, and can choose the wrong order."], "caution": "Some of these results are doubtful; see the notes after them.", "values": {"mean_surface_energy_J_per_m2": 0.76, "work_function_eV": [4.55, 4.18], "mean_tensile_surface_stress_averaged_over_directions_N_per_m": 1.1, "outer_atoms_move_out_from_slab_middle_A": [{"Ga": 0.26}, {"Ga": -0.03}], "moment_within_spheres_of_topmost_atoms_μB": [{"Mn": 3.54}, {"Mn": 3.55}], "their_moment_within_spheres_in_the_crystal_μB": [{"Mn": 3.34}, {"Mn": 3.34}]}, "structure": {"cell": {"a": 7.711}, "sites": [["Mn", "2a", 0, 0, 0], ["Ga", "24h", 0, 0.2537, 0.2537]], "relaxed_in": "r²SCAN", "starting_structure": "a guess, made by putting other elements into another crystal's structure, and relaxing or resizing it with learned potentials", "slab": {"atoms": 52, "thickness_A": 10.9, "surface_cell": {"a": 7.71, "b": 10.9, "gamma": 90.0}}}, "ground_state": {"method": "r²SCAN", "program": "dft", "energy_above_hull_meV_per_atom": 62, "magnetic_order": "antiferromagnetic"}, "notes_on_the_results": {"notes": ["Relaxing forms new Ga–Ga bonds of 2.62 Å in place of severed ones.", "It moves Ga atoms by up to 1.2 Å, so the values are of a face that has rearranged, and may no longer end as it was cut.", "Relaxed in a learned potential, the crystal itself gains a little by distorting, which may have lowered this surface energy by up to 0.06 J/m².", "Another cut of this face gives 0.77 J/m².", "The remaining notes are on the crystal's structure and ground state.", "The crystal's relaxation moved far from the starting structure.", "The crystal's relaxation began in space group Im-3 with 13 atoms in the primitive cell, and ended within 0.03 Å of the higher symmetry of space group Im-3m."]}, "run_times": {"this_property": ["The learned potential PET-OMat, first guess at the structure, which DFT may not use (26 atoms): 9 s on 4 vCPUs (AMD EPYC).", "The learned potential PET-OMat, screening and relaxations of candidate slabs, 3 runs: from 82 s (at most 96 atoms, 1 face) to 4.0 min (at most 106 atoms, 1 face) on 16 vCPUs, summing to 8.8 min.", "r²SCAN relaxation in a fixed cell, 2 runs (52 atoms, 20 k-points, spin-polarised, cell with vacuum): 87 s (6 steps) and 3.1 min (8 steps) on 16 vCPUs (AMD EPYC).", "r²SCAN single point, 3 runs (spin-polarised): from 91 s (26 atoms, 480 k-points) to 3.1 min (52 atoms, 40 k-points, cell with vacuum) on 16 vCPUs (AMD EPYC), summing to 6.3 min.", "Together these used 5.3 vCPU-hours.", "These runs were for 2 cuts of its faces together."]}}